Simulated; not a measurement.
{"formula": "LaY(PO4)2", "space_group": "P-3m1", "property": "spin–orbit splittings at the band edges", "method": {"name": "r²SCAN with spin–orbit coupling", "program": "dft", "known_error": "In our tests on 11 semiconductors with no atom heavier than tellurium, r²SCAN's split-off energies were typically 5% under the measured ones (in Carrier and Wei, arXiv:cond-mat/0403409), while its gaps are usually too narrow, and its spin splittings have had only one test against measurement (Sakano et al., arXiv:1205.3005)."}, "notes": ["The bands, and so the gap, were made self-consistent with spin–orbit coupling, with no atom moved.", "The crystal has an inversion, which with time reversal keeps every level twofold, so no band's spins are split.", "The remaining notes are on the crystal's structure and ground state.", "The gap in r²SCAN is typically 20 to 30% too narrow, by our tests."], "structure": {"cell": {"a": 5.247, "c": 7.218}, "sites": [["La", "1a", 0, 0, 0], ["Y", "1b", 0, 0, 0.5], ["P", "2d", "1/3", "2/3", 0.2096], ["O", "2d", "1/3", "2/3", 0.9989], ["O", "6i", 0.1741, 0.8259, 0.2825]], "relaxed_in": "r²SCAN", "starting_structure": "a calculated one from the Alexandria database"}, "values": {"r²SCAN_gap_without_the_coupling_eV": 4.66, "r²SCAN_gap_with_the_coupling_eV": 4.65, "valence_top_at": "Γ", "conduction_bottom_at": "A", "valence_spin_splitting_meV": 0, "valence_spin_splitting_coefficient_α_eV_Å": 0, "conduction_spin_splitting_meV": 0, "conduction_spin_splitting_coefficient_α_eV_Å": 0}, "ground_state": {"method": "r²SCAN", "program": "dft", "energy_above_hull_meV_per_atom": 111, "magnetic_order": "none"}, "notes_on_the_results": {"notes": ["Without the coupling, neither edge is a threefold level that lies clear of the other bands, so no split-off energy is given."]}, "run_times": {"this_property": ["r²SCAN+SOC single point with band energies (12 atoms, 72 k-points, with a search for the band edges over many further k-points): 8 s on 16 vCPUs (AMD EPYC)."]}}